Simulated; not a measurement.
{"formula": "Pd4Pt15Ag", "space_group": "P4/mmm", "property": "optical response and colour of a metal", "method": {"name": "r²SCAN", "program": "dft", "known_error": "In our tests on 21 metals, its reflectance near 633 nm missed the measured one by 4 percentage points in the median, but by 19 to 28 in copper, TiN and AuAl₂, and in an earlier test by 38 in VN."}, "notes": ["The spectrum is that of independent particles, without local fields or spin–orbit coupling. The free electrons' damping isn't calculated, but taken as 0.1 eV. The transitions between bands are smeared by 0.1 eV, and their lifetimes, which would smooth peaks and dips, are left out.", "A reflectance is a flat surface's at normal incidence, and the colour is that of its mirror reflection in daylight. They and ε are means over polarisations. The film is free-standing and has that mean ε, and the sunlight is AM1.5G. The sphere is far smaller than the wavelength, and a value for a range is a mean over photon energy.", "The lowest plasmon is taken as the first energy at which ε₁ rises through zero with an ε₂ under 2, or under 5 if that zero is sharp."], "structure": {"cell": {"a": 3.932, "c": 19.731}, "sites": [["Pd", "2g", 0, 0, 0.202], ["Pd", "2g", 0, 0, 0.4007], ["Pt", "1c", 0.5, 0.5, 0], ["Pt", "2e", 0, 0.5, 0.5], ["Pt", "2h", 0.5, 0.5, 0.2011], ["Pt", "2h", 0.5, 0.5, 0.4007], ["Pt", "4i", 0, 0.5, 0.1017], ["Pt", "4i", 0, 0.5, 0.3012], ["Ag", "1a", 0, 0, 0]], "relaxed_in": "r²SCAN", "starting_structure": "a calculated one from the Alexandria database"}, "values": {"unscreened_plasma_energy_of_free_electrons_eV": 5.97, "least_unscreened_plasma_energy_over_polarisations_eV": 5.47, "polarisation_of_plasmon_and_onset": "across c", "lowest_plasmon_eV": null, "interband_onset_eV": null, "reflectance_percent": {"450 nm": 72, "550 nm": 76, "633 nm": 79, "650 nm": 78}, "permittivity_at_633_nm": {"ε1": -25, "ε2": 22}, "interband_ε2": {"0.5 eV": 137, "0.75 eV": 74, "1 eV": 51, "1.25 eV": 38, "1.5 eV": 30, "2 eV": 20, "3 eV": 10, "5 eV": 4.4}, "plasmonic_quality_−ε1/ε2_at_633_nm": 1.1, "colour_CIELAB": {"L*": 90, "a*": 0, "b*": 4, "C*": 4}, "sunlight_absorbed_by_an_opaque_piece_percent": 20, "daylight_through_a_10_nm_film_percent": 19, "width_of_hyperbolic_range_eV": 0.0, "absorption_of_a_small_sphere_in_water_um2_per_um3": {"400 to 700 nm": 12, "700 to 1350 nm": 2.0}, "mean_interband_ε2_from_800_to_2500_nm": 59}, "ground_state": {"method": "r²SCAN", "program": "dft", "energy_above_hull_meV_per_atom": 11, "magnetic_order": "none"}, "notes_on_the_results": {"notes": ["The free electrons' plasma energy is 5.97 eV (6.2 across c and 5.5 along c). The plasmon is given for light polarised across c, where the crystal conducts best. That polarisation's ε₁ first rises through zero at 6.24 eV, but with an ε₂ of 3.4 that is too damped to count as a plasmon. With such a loss a zero counts only if its width is under a fifth of its energy, and this one's width is 4.43 eV. That polarisation has no plasmon up to 24 eV.", "For light polarised across c, the ε₂ of the transitions between bands is already over 1 at 0.3 eV, the lowest energy that is looked at, so no onset is given.", "The absorption of a small sphere of it in water has no strong, clear peak between 0.5 and 5 eV, but rises to 120 μm² per μm³ by 5 eV. The sphere's plasmon needs ε₁ near −3.5 and a small ε₂."]}, "run_times": {"this_property": ["r²SCAN single point with independent-particle optics (20 atoms, 256 k-points, 128-point k-mesh for the optics, 373 bands, k·p interpolation between the k-points): 12 min on 4 vCPUs (Intel Xeon)."]}}